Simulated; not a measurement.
{"formula": "TaNSe", "space_group": "R-3m", "property": "relaxed structure and formation energy", "method": {"name": "r²SCAN+rVV10", "program": "dft", "known_error": "On layered crystals in our tests, it missed measured formation enthalpies by 0.08 eV per atom and volumes by 1.9% on average. Its competing phases and elements may have used any of our builds. Put on one zero, their energies agreed within 0.13 meV per atom in nine of ten, but about one magnetic run in fifty ended in another state."}, "notes": ["The values with spin–orbit coupling rest on a further run, with no atom moved. All the others leave it out. The states at the Fermi level that it has with the coupling are averaged over about 0.1 eV.", "The hull is built from a list of measured and predicted phases of these elements, in the same method. Most of those were relaxed by a learned potential and then loosely by DFT, which in a few left the potential's cell as it was.", "In our tests the cohesive energies of 22 transition metals missed by 0.4 eV per atom on average, and a compound carries its elements' errors in proportion.", "The formation energy is relative to bcc Ta, N₂ molecules and trigonal Se.", "With spin–orbit coupling a gap in r²SCAN+rVV10 is usually too narrow, so it needn't be nearer the real one than the gap without."], "caution": "Some of these results are doubtful; see the notes after them.", "structure": {"cell": {"a": 3.47, "c": 28.501}, "sites": [["Ta", "6c", 0, 0, 0.1189], ["N", "6c", 0, 0, 0.1945], ["Se", "6c", 0, 0, 0.3905]], "relaxed_in": "r²SCAN+rVV10", "before_relaxation": {"source": "a calculated one from the Alexandria database", "space_group": "R-3m", "cell": {"a": 3.325, "c": 37.618}, "sites": [["Ta", "6c", 0, 0, 0.1054], ["N", "6c", 0, 0, 0.2086], ["Se", "6c", 0, 0, 0.3902]]}}, "values": {"formation_energy_eV_per_atom": -1.165, "energy_above_hull_meV_per_atom": 0, "cohesive_energy_eV_per_atom": 6.44, "band_gap_eV": 0.2, "gap_is_direct": false, "least_direct_gap_eV": 0.42, "density_g_per_cm3": 9.18, "volume_Å3_per_atom": 16.51, "magnetic_order": "none", "formation_energy_with_spin_orbit_eV_per_atom": -1.159, "band_gap_with_spin_orbit_eV": 0.0, "states_at_fermi_level_with_spin_orbit_per_eV_per_atom": 0.05, "dimensions_of_bonding": 2, "is_polar": false, "nearest_neighbours_Å": {"Ta–N": 2.08, "Ta–Se": 2.67}, "neighbours": {"Ta": "4 N (3 at 2.08 and 1 at 2.15 Å) and 3 Se at 2.67 Å", "N": "4 Ta (3 at 2.08 and 1 at 2.15 Å)", "Se": "3 Ta at 2.67 Å"}, "shortest_distances_of_other_pairs_Å": {"Ta–Ta": 3.38}, "lowest_mixture_of_other_formulas": [{"formula": "Ta3N5", "space_group": "Cmcm", "share_of_atoms": 0.533, "formation_energy_eV_per_atom": -1.315, "structure_is_from": "the Materials Project"}, {"formula": "TaSe3", "space_group": "P2_1/m", "share_of_atoms": 0.267, "formation_energy_eV_per_atom": -0.762, "structure_is_from": "the Materials Project"}, {"formula": "TaSe2", "space_group": "P6_3/mmc", "share_of_atoms": 0.2, "formation_energy_eV_per_atom": -0.938, "structure_is_from": "the Materials Project"}], "energy_above_that_mixture_meV_per_atom": -72}, "notes_on_the_results": {"notes": ["DFT reaches this structure both by itself and after a learned potential has taken the relaxation's first steps. No distortion of lower symmetry was looked for, except any that an order of spins or orbitals brings, so the crystal may be unstable against one.", "With a gap as narrow as this crystal's, r²SCAN+rVV10 can put the wrong valley lowest, as it does in Ge.", "The crystal's relaxation moved far from the starting structure.", "Through its 4 N and 3 Se, Ta shares edges with 9 Ta.", "The strongest bonds, judged by their lengths, form layers, and the shortest contact between those is Se–Se at 3.83 Å.", "Another structure of this formula, one from the Materials Project in space group P4/nmm, lies 243 meV per atom above the crystal.", "Not all of this formula's structures in our list were calculated, and another may lie nearer to the crystal in energy than the one that is 243 meV per atom higher.", "The relaxed crystal is itself among the listed phases, one from our own calculations.", "No moments survive from a start with parallel spins.", "The band gap is indirect, from the zone-boundary point k = (0, 0, 1.5) to a point near k = (0.29, 0.29, 0). The least direct gap lies at the zone-boundary point k = (0, 0, 1.5). Here k is in the reciprocal axes of the conventional cell.", "With spin–orbit coupling any gap is at most 0.03 eV.", "In r²SCAN+rVV10, a gap as narrow as this crystal's is often half the real one, or less."]}, "run_times": {"relaxation_and_ground_state": ["The learned potential PET-MAD, first guess at the structure, which DFT may not use (6 atoms): 19 s on 4 vCPUs (AMD EPYC).", "r²SCAN+rVV10 single point, 7 runs (6 atoms): from 4 s (121 k-points, light settings) to 8 s (512 k-points) on 4 vCPUs (AMD EPYC), summing to 45 s.", "r²SCAN+rVV10 relaxation, 2 runs (6 atoms, 432 k-points): 6 s (2 steps) and 10 s (7 steps) on 16 vCPUs (AMD EPYC).", "r²SCAN+rVV10 relaxation, 2 runs (6 atoms, 100 k-points): 7 s (3 steps) and 14 s (10 steps) on 4 vCPUs (AMD EPYC).", "r²SCAN+rVV10 single point with band energies, 2 runs (6 atoms, 338 k-points): 7 s (bands at 18 k-points) and 9 s (bands at 146 k-points) on 4 vCPUs (AMD EPYC).", "r²SCAN+rVV10+SOC single point with band energies (6 atoms, 121 k-points, bands at 10 k-points): 9 s on 4 vCPUs (AMD EPYC).", "r²SCAN+rVV10+SOC single point with density of states (6 atoms, 196 k-points, 1,568-point k-mesh for the density of states): 27 s on 16 vCPUs (AMD EPYC).", "Together these used 19 vCPU-minutes."]}}